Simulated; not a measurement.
{"formula": "In2GeSe4", "space_group": "C2/m", "property": "electronic permittivity and Born charges", "method": {"name": "HSE06 perturbation theory, with the ions held, on the structure from r²SCAN+rVV10", "program": "dft", "known_error": "In our tests of HSE06 on 19 crystals without moments, the electronic permittivity was typically 2% from the measured one, and at worst 35% too low."}, "notes": ["Those differ slightly, which adds to the error of any difference between the runs, and can by itself fail a check."], "caution": "Some of these results are doubtful; see the notes after them.", "values": {"electronic_permittivity": null, "refractive_index": null, "principal_refractive_indices": null, "birefringence": null, "reflectance_below_the_gap": null, "electronic_polarisability_Å3_per_formula_unit": null, "electronic_permittivity_tensor": null, "born_charges_e": null}, "structure": {"cell": {"a": 14.169, "b": 3.993, "c": 6.787, "beta": 114.85}, "sites": [["In", "4i", 0.27, 0, 0.2872], ["Ge", "2a", 0, 0, 0], ["Se", "4i", 0.1206, 0, 0.4467], ["Se", "4i", 0.3637, 0, 0.0131]], "relaxed_in": "r²SCAN+rVV10", "starting_structure": "a calculated one from the Alexandria database"}, "ground_state": {"method": "r²SCAN+rVV10", "program": "dft", "energy_above_hull_meV_per_atom": 64, "magnetic_order": "none"}, "notes_on_the_results": {"notes": ["The numbers that follow are only as calculated, and are too unsure to count as results. The response to a field didn't converge with the k-points of our usual mesh, and no finer one was run.", "Electronic permittivity ε∞, with the ions held: 11.51 along b, and from 10.37 to 12.56 in the plane of a and c, with a mean of 11.48. Well below the gap and above the vibrations, the mean gives a refractive index of 3.388, and the birefringence is 0.324.", "Born charges in e, as means over directions: In +4.06, Ge +4.96 (principal values +3.42, +5.30 and +6.17), Se1 −2.59 (principal values −4.21, −2.22 and −1.36), Se2 −3.94 (principal values −4.91, −4.67 and −2.26).", "Where the gap without exact exchange is narrow or closed, as it is here, HSE06's electronic permittivity can be far off.", "The structure's stability wasn't tested in HSE06. In r²SCAN+rVV10 a vibration at Γ is imaginary, at 35i cm⁻¹.", "The remaining notes are on the crystal's structure and ground state.", "In r²SCAN+rVV10, a gap as narrow as this crystal's is often half the real one, or less."]}, "run_times": {"this_property": ["HSE06 single point (7 atoms, 48 k-points): 16 s on 16 vCPUs (AMD EPYC).", "HSE06 DFPT permittivity and Born charges with their ground state (7 atoms, 48 k-points): 16 min on 16 vCPUs (AMD EPYC).", "r²SCAN DFPT permittivity and Born charges with their ground state (7 atoms, 48 k-points): 48 s on 16 vCPUs (AMD EPYC).", "r²SCAN DFPT permittivity and Born charges with their ground state (7 atoms, 240 k-points, further k-points of its own for the field's response): 5.7 min on 4 vCPUs (Intel Xeon Platinum 8488C).", "Together these used 4.9 vCPU-hours."]}}